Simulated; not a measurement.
{"formula": "Eu2TiF8", "space_group": "C2/m", "property": "band gap", "method": {"name": "HSE06, without phonons or spin–orbit coupling", "program": "our DFT code", "known_error": "In our tests on three rock-salt chalcogenides of divalent europium, HSE06's gap was 1 to 1.5 eV narrower than the measured one, and we have no test on its other compounds."}, "notes": ["With divalent europium this gap depends on the code: VASP's is usually about 0.3 eV narrower than our DFT code's.", "HSE06's band edges were sought on its k-mesh, at points where the ground state's bands lie at or near their edges, and where its own levels pointed to a narrower gap. So a place that symmetry doesn't fix is usually taken from those bands, and is only rough.", "HSE06 can hold up moments and open a false gap in a compound that is really a metal, as many with one d electron or a mixed valence are.", "HSE06 with spin–orbit coupling isn't set up here for magnets.", "Coordinates of k are in the reciprocal axes of the conventional cell.", "The remaining notes are on the crystal's structure and ground state.", "r²SCAN can make the volume of a compound of divalent Eu 5% too small.", "r²SCAN can give a metal moments that are too large, or that the real one lacks, and can choose the wrong order."], "caution": "The crystal's structure or ground state is in some doubt; see the notes after the results.", "structure": {"cell": {"a": 9.879, "b": 7.436, "c": 4.658, "beta": 109.84}, "sites": [["Eu", "4i", 0.3313, 0, 0.6314], ["Ti", "2a", 0, 0, 0], ["F", "4i", 0.1196, 0, 0.7642], ["F", "4i", 0.4118, 0, 0.1915], ["F", "8j", 0.1335, 0.1828, 0.2627]], "relaxed_in": "r²SCAN", "starting_structure": "a guess, made by putting other elements into another crystal's structure, and relaxing or resizing it with learned potentials"}, "values": {"band_gap_eV": 0.16, "gap_type": "direct", "valence_top_at": "near k = (0.67, 0, −0.33)", "conduction_bottom_at": "near k = (0.67, 0, −0.33)", "least_direct_gap_eV": 0.16, "band_gap_with_spin_orbit_eV": null}, "ground_state": {"method": "r²SCAN", "program": "our DFT code", "energy_above_hull_meV_per_atom": 0, "band_gap_eV": 0.0, "magnetic_order": "ferromagnetic", "kind_of_order_is_decided_in_this_method": false}, "notes_on_the_results": {"notes": ["Both edges belong to the majority spin.", "The valence bands are as high at the zone-boundary point k = (1, 0, −0.5), to within 0.01 eV.", "The remaining notes are on the crystal's structure and ground state.", "The magnetic order is undecided, since the lowest states are too close to rank with confidence.", "The ground state's Fermi level lies less than 0.1 eV below a gap of about 0.8 eV, with 1 hole between them for every 11 atoms. r²SCAN puts europium's filled 4f states too high, which often closes a gap, and then makes its magnetic order unreliable. In that functional the crystal's electrons nearly fill whole bands, so the real one may well be a semiconductor."]}, "run_times": {"this_property": ["Our DFT code, HSE06 single point with band energies, 3 runs (11 atoms, 108 k-points, bands at 9 k-points, spin-polarised): 4.8 to 21 min each on 16 vCPUs, summing to 45 min.", "Our DFT code, PBEsol+U single point (11 atoms, 18 k-points, spin-polarised): 91 s on 4 vCPUs (Intel Xeon).", "Our DFT code, PBEsol+U search for the lowest filling of the orbitals (11 atoms, 18 k-points, spin-polarised, light settings): 2.5 min on 4 vCPUs (Intel Xeon).", "Our DFT code, PBEsol+U single point (11 atoms, 18 k-points, spin-polarised): 7 s on 4 vCPUs (Intel Xeon).", "Together these used 12 vCPU-hours."]}}